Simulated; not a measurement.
{"formula": "Ba4Sr3Ag", "space_group": "P4/mmm", "property": "orbital make-up of the electronic states", "method": {"name": "r²SCAN, with Löwdin's projections of the states", "program": "our DFT code", "known_error": "In our tests on 61 crystals, our DFT code and VASP agreed within 0.05 eV on a centre and 1 point on a share nine times in ten, but another choice of orbitals often changes a share by 10 to 60% of itself, and typically moves a centre by 0.1 eV, or by 0.3 for an early metal's d and 0.7 for a metal's p."}, "notes": ["Our DFT code projects the states on free atoms' orbitals, made orthogonal by Löwdin's method, and our own script averages over energy, so counts and shares are approximate.", "The remaining notes are on the crystal's structure and ground state.", "r²SCAN can give a metal moments that are too large, or that the real one lacks, and can choose the wrong order."], "caution": "Some of these results are doubtful; see the notes after them.", "structure": {"cell": {"a": 4.193, "c": 24.62}, "sites": [["Ba", "2g", 0, 0, 0.1396], ["Ba", "2g", 0, 0, 0.4211], ["Sr", "1c", 0.5, 0.5, 0], ["Sr", "2h", 0.5, 0.5, 0.2779], ["Ag", "1d", 0.5, 0.5, 0.5]], "relaxed_in": "r²SCAN", "starting_structure": "a calculated one from the Alexandria database"}, "values": {"filled_shells": null, "shares_at_the_fermi_level_percent": null}, "ground_state": {"method": "r²SCAN", "program": "our DFT code", "energy_above_hull_meV_per_atom": 22, "magnetic_order": "ferromagnetic", "kind_of_order_is_decided_in_this_method": false}, "notes_on_the_results": {"notes": ["A run for this analysis departs from the ground state's: a moment differs by 0.67 μB. So one of the two isn't converged, or they are in different states. For that reason its figures, which follow, don't count as the crystal's values. Filled states per atom, of the shells that this analysis covers, with their centre, and in brackets their mean energies around the 10% and the 90% mark: Ba 5p, 6.0 electrons at −14.61 eV (−14.85 to −14.31); Ag 4d, 9.9 electrons at −4.73 eV (−4.83 to −4.60). Energies are from the Fermi level, and states are counted down to −12 eV, or −17 for Ba 5p. A shell may have gaps between its marks, and a little weight in a distant band can pull either one far out.", "A run for this analysis departs from the ground state's: a moment differs by 0.67 μB. So one of the two isn't converged, or they are in different states. For that reason its figures, which follow, don't count as the crystal's values. States at the Fermi level, per eV and per atom of each element: Ba 5d 0.870, Sr 4d 0.659 and Ag 4d 0.025. So the states there are 53% Ba 5d, 30% Sr 4d and 16% in other orbitals. The d shells of Ba and Sr are wide enough to take in part of their neighbours' states, so their shares can be too high. All the states, of both spins, per eV and atom: 0.819 at the Fermi level. Below it they average 1.169 over 0.3 eV and 0.824 over 1.5 eV, and above it 1.533 and 1.657. Within 1.5 eV of the Fermi level, and averaged over about 0.1 eV, that density is highest (1.97) at +1.45 eV. It is lowest (0.42) at the lower end of that range.", "The remaining notes are on the crystal's structure and ground state.", "The magnetic order is undecided, since a rougher run with opposed spins, which are slight within the atomic spheres, ended near or below parallel spins and wasn't followed up."]}, "run_times": {"this_property": ["Our DFT code, r²SCAN single point with density of states, 8 runs (8 atoms, 768-point k-mesh for the density of states, spin-polarised): from 80 s (243 k-points) to 3.9 min (507 k-points) on 16 vCPUs (AMD EPYC), summing to 19 min.", "Of these, the runs added for the analysis of the shells (methods run: r²SCAN) used 2.8 vCPU-hours.", "Of these, the runs added for the analysis of the Fermi level (methods run: r²SCAN) used 2.1 vCPU-hours.", "A calculation may also rest on runs that weren't added for it."]}}